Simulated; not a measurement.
{"formula": "NbFePd6", "space_group": "P4/mmm", "property": "magnetocrystalline anisotropy and orbital moments", "method": {"name": "r²SCAN with spin–orbit coupling, in the projected form, by second variation, summed by tetrahedra", "program": "dft", "known_error": "On 20 ferromagnetic metals in our tests, given their measured structures and orders, it had the measured easy direction for 16 and the anisotropy constant within a factor of two for 10, but another order can reverse its sign. r²SCAN has no unique form for spins that can tilt. On 60 random magnets with small cells, in the DFT code but with smearing, older PAW data and coarser k-meshes, the spin–orbit part in its multicollinear form, which we trust less, differed from the projected form's by a median of 21%, and had the other sign for 6. In the projected form, second variation came within 10% of self-consistent runs for 56 of the 58 of those that had both."}, "notes": ["In the calculated order, spins are opposed in half of the Fe–Fe pairs at 3.91 Å and in all at 5.53 Å. The real crystal's pattern can be another.", "The anisotropy is for 0 K, and includes the dipolar energy. We haven't tested the orbital moments against measurements.", "An element's sites are numbered as they come in the structure.", "The remaining notes are on the crystal's structure and ground state.", "r²SCAN can give a metal moments that are too large, or that the real one lacks, and can choose the wrong order."], "caution": "The crystal's structure or ground state is in some doubt; see the notes after the results.", "structure": {"cell": {"a": 3.912, "c": 7.767}, "sites": [["Nb", "1a", 0, 0, 0], ["Fe", "1b", 0, 0, 0.5], ["Pd", "1c", 0.5, 0.5, 0], ["Pd", "1d", 0.5, 0.5, 0.5], ["Pd", "4i", 0, 0.5, 0.249]], "relaxed_in": "r²SCAN", "starting_structure": "a calculated one from the Alexandria database"}, "values": {"anisotropy_constant_MJ_per_m3": 0.14, "anisotropy_energy_meV_per_magnetic_atom": 0.1, "easy_axis": "b", "hard_axis": "a", "direction_is_clear_of_the_k_point_error": true, "orbital_moments_μB": {"spins along b": {"Nb": -0.002, "Fe": 0.07, "Pd3": 0.008}, "spins along c": {"Nb": 0.0, "Fe": 0.059, "Pd3": 0.007}}}, "ground_state": {"method": "r²SCAN", "program": "dft", "energy_above_hull_meV_per_atom": 0, "magnetic_order": "antiferromagnetic"}, "notes_on_the_results": {"notes": ["Spin–orbit coupling is added to the collinear state by second variation. In r²SCAN the spin moments within atomic spheres are Nb ±0.06; Fe ±3.58; Pd3 ±0.05 and 0.00 μB.", "The easiest direction is b. Spins along c cost 0.103 meV per magnetic atom more, and along a, the hardest, 0.276. The barrier between the first two is K = 0.138 MJ/m³, to within about 0.007 from the k-points and how they are summed. The order has less symmetry than the crystal, and this is for the domain whose spins are reversed by the shortest step along b and kept by that along a.", "In meV per magnetic atom, the energy along c less that along b is made of +0.152 from spin–orbit coupling in second variation with smearing, −0.007 from removing the smearing and −0.042 from the dipolar fields between the atoms (without a sample's shape). Half the change in each element's spin–orbit energy is Nb +0.028, Fe +0.249, Pd −0.111. That splits what two elements cause together equally between them, and would add up to the first part if second order were exact.", "Orbital moments are means over a site's atoms, projected on orthogonalised (Löwdin) atomic orbitals, in second variation, and positive where parallel to the atom's spin.", "The dipolar part is summed over the spin density of the run without spin–orbit coupling. It leaves out each atom's field on itself, taking an atom to be all the points that lie nearest to it.", "In its projected form, r²SCAN sees the spin density only along the direction that is being tested, so a tilt of the spins away from that direction has no exchange field.", "The finest k-mesh has 2,000 points. The directions' energies are summed on it by tetrahedra, which have no smearing but converge more slowly with the k-mesh. The density, the spin and orbital moments and the elements' shares have a Gaussian smearing of 0.1 eV. The PAW data and the cutoff, of 561 eV, are the defaults of the DFT code.", "The remaining notes are on the crystal's structure and ground state.", "In its magnetic order, a distortion strains the crystal by up to 0.3%, which is averaged out in the structure that is given."]}, "run_times": {"this_property": ["r²SCAN single point (16 atoms, 250 k-points, spin-polarised): 70 s on 8 vCPUs (Intel Xeon).", "NumPy and SciPy, dipolar sum over the spin density: 7 s on 8 vCPUs (Intel Xeon).", "r²SCAN single point with force-theorem magnetic anisotropy, continued from the converged state (16 atoms, 250 k-points, 2,000-point k-mesh for the non-self-consistent bands, spin-polarised): 11 min on 8 vCPUs (Intel Xeon).", "Together these used 1.7 vCPU-hours."]}}